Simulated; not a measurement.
{"formula": "MgNbRuGa", "space_group": "F-43m", "property": "relaxed structure and formation energy", "method": {"name": "r²SCAN", "program": "dft", "known_error": "On alloys and other crystals with few anions or none in our tests, it missed measured formation enthalpies by 0.05 eV per atom and volumes by 1.5% on average. Its competing phases and elements may have used any of our builds. Put on one zero, their energies agreed within 0.13 meV per atom in nine of ten, but about one magnetic run in fifty ended in another state."}, "notes": ["A learned potential took the relaxation's first steps, and DFT finished it. No distortion of lower symmetry was looked for, except any that an order of spins or orbitals brings, so the crystal may be unstable against one.", "The hull is built from a list of measured and predicted phases of these elements, in the same method. Most of those were relaxed by a learned potential and then loosely by DFT, which in a few left the potential's cell as it was.", "In our tests the cohesive energies of 22 transition metals missed by 0.4 eV per atom on average, and a compound carries its elements' errors in proportion.", "Our list of phases has no other structure of this formula, so none was compared.", "In an intermetallic compound, boride, carbide or silicide of a transition metal, the gap in r²SCAN can be too wide as well as too narrow."], "caution": "Some of these results are doubtful; see the notes after them.", "structure": {"cell": {"a": 6.258}, "sites": [["Mg", "4a", 0, 0, 0], ["Nb", "4c", 0.25, 0.25, 0.25], ["Ru", "4b", 0.5, 0.5, 0.5], ["Ga", "4d", 0.75, 0.75, 0.75]], "relaxed_in": "r²SCAN", "before_relaxation": {"source": "a calculated one from the Open Quantum Materials Database", "space_group": "F-43m", "cell": {"a": 6.299}, "sites": [["Mg", "4a", 0, 0, 0], ["Nb", "4c", 0.25, 0.25, 0.25], ["Ru", "4b", 0.5, 0.5, 0.5], ["Ga", "4d", 0.75, 0.75, 0.75]]}}, "values": {"formation_energy_eV_per_atom": -0.306, "energy_above_hull_meV_per_atom": 102, "cohesive_energy_eV_per_atom": 4.63, "band_gap_eV": 0.68, "gap_is_direct": false, "least_direct_gap_eV": 1.31, "density_g_per_cm3": 7.81, "volume_Å3_per_atom": 15.32, "magnetic_order": "none", "dimensions_of_bonding": 3, "is_polar": false, "nearest_neighbours_Å": {"Mg–Ga": 2.71, "Mg–Nb": 2.71, "Nb–Ru": 2.71}, "neighbours": {"Mg": "4 Nb at 2.71 Å, 4 Ga at 2.71 Å and 6 Ru at 3.13 Å", "Nb": "4 Mg at 2.71 Å, 4 Ru at 2.71 Å and 6 Ga at 3.13 Å", "Ru": "4 Nb at 2.71 Å, 4 Ga at 2.71 Å and 6 Mg at 3.13 Å", "Ga": "4 Mg at 2.71 Å, 4 Ru at 2.71 Å and 6 Nb at 3.13 Å"}, "lowest_mixture_of_other_formulas": [{"formula": "Ru2NbGa", "space_group": "Fm-3m", "share_of_atoms": 0.5, "formation_energy_eV_per_atom": -0.587, "structure_is_from": "the Materials Project"}, {"formula": "Nb3Ga2", "space_group": "P4/mbm", "share_of_atoms": 0.208, "formation_energy_eV_per_atom": -0.449, "structure_is_from": "the Materials Project"}, {"formula": "Mg5Ga2", "space_group": "Ibam", "share_of_atoms": 0.146, "formation_energy_eV_per_atom": -0.142, "structure_is_from": "the Materials Project"}, {"formula": "Mg", "share_of_atoms": 0.146}], "energy_above_that_mixture_meV_per_atom": 102}, "notes_on_the_results": {"notes": ["With a gap as narrow as this crystal's, r²SCAN can put the wrong valley lowest, as it does in Ge.", "The formation energy is relative to hcp Mg, bcc Nb, hcp Ru and α-Ga.", "No moments survive from a start with parallel spins.", "The band gap is indirect, from L to X. The least direct gap lies at L."]}, "run_times": {"relaxation_and_ground_state": ["The learned potential PET-MAD, first guess at the structure, which DFT may not use (4 atoms): 8 s on 4 vCPUs (AMD EPYC).", "r²SCAN single point, 2 runs (4 atoms): 6 s (5×5×5 k-mesh, spin-polarised) and 6 s (9×9×9 k-mesh) on 4 vCPUs (AMD EPYC).", "r²SCAN relaxation (4 atoms, 5×5×5 k-mesh, 4 steps): 6 s on 4 vCPUs (AMD EPYC).", "r²SCAN single point with band energies, 2 runs (4 atoms, 7×7×7 k-mesh): 5 s (bands at 6 k-points) and 7 s (bands at 74 k-points) on 4 vCPUs (AMD EPYC).", "Together these used 2.5 vCPU-minutes."]}}